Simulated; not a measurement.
{"formula": "TlYIn2O6", "space_group": "R3", "property": "spin–orbit splittings at the band edges", "method": {"name": "r²SCAN with spin–orbit coupling", "program": "dft", "known_error": "In our tests on 11 semiconductors with no atom heavier than tellurium, r²SCAN's split-off energies were typically 5% under the measured ones (in Carrier and Wei, arXiv:cond-mat/0403409), while its gaps are usually too narrow, and its spin splittings have had only one test against measurement (Sakano et al., arXiv:1205.3005)."}, "notes": ["The bands, and so the gap, were made self-consistent with spin–orbit coupling, with no atom moved.", "Coordinates of k are in the reciprocal axes of the conventional cell.", "The remaining notes are on the crystal's structure and ground state.", "The gap of an oxide of Zn, Cd, In or tetravalent Sn in r²SCAN is often half the real one."], "values": {"r²SCAN_gap_without_the_coupling_eV": 1.73, "r²SCAN_gap_with_the_coupling_eV": 1.71, "valence_top_at": "near k = (0, 0, 0.75)", "conduction_bottom_at": "Γ", "valence_spin_splitting_meV": 17, "conduction_spin_splitting_meV": 0, "conduction_spin_splitting_coefficient_α_eV_Å": 0.05}, "structure": {"cell": {"a": 5.641, "c": 14.733}, "sites": [["Tl", "3a", 0, 0, 0], ["Y", "3a", 0, 0, 0.5009], ["In", "3a", 0, 0, 0.2173], ["In", "3a", 0, 0, 0.7198], ["O", "9b", 0.0484, 0.688, 0.7833], ["O", "9b", 0.0508, 0.3636, 0.2825]], "relaxed_in": "r²SCAN", "starting_structure": "a calculated one from the Alexandria database"}, "ground_state": {"method": "r²SCAN", "program": "dft", "energy_above_hull_meV_per_atom": 41, "magnetic_order": "none"}, "notes_on_the_results": {"notes": ["Without the coupling, neither edge is a threefold level that lies clear of the other bands, so no split-off energy is given.", "Spins at the valence edge: the band's two branches lie 17 meV apart, with their spins along [0 0 1]. The edge is a valley away from the k-points at which time reversal makes them meet, so it has no linear coefficient. Of such points the band comes nearest to the edge at the zone-boundary point k = (0, 0, 1.5), 94 meV lower, near which its branches part by 2αk, with α of 0.49 eV Å along [0 0 1] and next to nothing across it.", "Spins at the conduction edge: the band's two branches lie within 1 meV of each other. Near Γ they part by 2αk, with a linear coefficient α of 0.05 eV Å across [0 0 1] and next to nothing along it. The spins circle round the point at right angles to k, in Rashba's pattern. Their component along any one axis makes up at most 50% of their squared length, with each direction of k weighted by its splitting squared. Rashba's pattern makes up 100% of the spins' squared length, with the same weights."]}, "run_times": {"this_property": ["r²SCAN+SOC single point with band energies (10 atoms, 4×4×4 k-mesh, with a search for the band edges over many further k-points): 18 s on 16 vCPUs (Intel Xeon)."]}}